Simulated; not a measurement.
{"formula": "Ba4AgAuO6", "space_group": "Cmcm", "property": "lattice thermal conductivity", "of": {"temperature_K": 300}, "method": {"name": "the phonons' Boltzmann equation with three-phonon, four-phonon and isotope scattering, and wave-like tunnelling between branches, on forces from r²SCAN", "program": "The DFT code, phono3py 4.13 and FourPhonon 1.3, with our own scripts for the force constants", "known_error": "In our test of r²SCAN near 300 K on 44 crystals that are bonded in three dimensions, it lay typically 13% above single crystals' measured values and 50% above polycrystals', and one in ten was off by a factor of 2."}, "notes": ["The conductivity is a mean over directions, for the perfect lattice as it is at 0 K, whether or not that survives to this temperature.", "The force constants were fitted to the forces in 58 randomly displaced supercells, with Born charges found by perturbation theory with r²SCAN.", "The strongest bonds set the cubic forces' share, which says little of a loosely held atom.", "The carriers' medians are weighted by the heat that each mode carries, and that of the free path needn't be the product of the other two. These medians follow whichever modes still carry the heat, so more scattering can raise them.", "Branches are counted from the lowest at each wavevector.", "The phonons' mesh has 270 wavevectors, and a listed mode's share of the heat is that of all its equivalent wavevectors together. The modes nearest Γ also stand for the longer waves that the mesh misses, so their shares, and those of the lowest frequencies, depend on the mesh.", "Tunnelling between branches is in the conductivity, and is left out of the shares of the heat and of the medians.", "The grains' walls are taken to scatter every phonon. The values by axis within one grain have the bulk crystal's tunnelling.", "An element's sites are numbered in the order in which the structure lists them.", "Wavevectors q are in the reciprocal axes of the conventional cell.", "The values leave out spin–orbit coupling.", "The remaining notes are on the crystal's structure and ground state.", "r²SCAN puts Cu's and Ag's filled d levels too high, so such a compound's gap is typically 0.8 to 1.5 eV too narrow, and can close."], "values": {"conductivity_W_per_m_K": 2.7, "conductivity_by_axis_W_per_m_K": {"a": 3.2, "b": 2.6, "c": 2.4}, "isotopically_pure_conductivity_W_per_m_K": 2.7, "conductivity_in_100_nm_grains_W_per_m_K": 1.9, "conductivity_by_axis_within_one_100_nm_grain_W_per_m_K": {"a": 2.2, "b": 1.9, "c": 1.7}, "frequency_below_which_heat_is_carried_in_100_nm_grains_cm-1": {"50%": 50, "90%": 202}, "percent_of_heat_by_the_lowest_three_branches_in_100_nm_grains": 52, "lattice_thermal_diffusivity_mm2_per_s": 1.4, "isochoric_heat_capacity_MJ_per_m3_K": 2.0, "heat_carriers": {"median_free_path_nm": 35, "median_speed_km_per_s": 2.1, "median_lifetime_ps": 12, "percent_of_heat_capacity_that_carries_half_the_heat": 0.61}, "frequency_below_which_heat_is_carried_cm-1": {"50%": 43, "90%": 127}, "percent_of_heat_by_frequency_cm-1": {"0 to 25": 29, "25 to 50": 35, "50 to 75": 16, "75 to 100": 6, "100 to 125": 5, "125 to 150": 2, "150 to 175": 1, "175 to 200": 0, "200 to 225": 1, "225 to 250": 1, "over 250": 5}, "percent_of_heat_by_branch": {"1": 22, "2": 23, "3": 18, "4": 7, "5": 6, "6": 1, "7 to 72": 22}, "modes_that_carry_the_most_heat": [{"branch": 2, "at": "q = (1/3, 0, 0)", "equivalent_wavevectors": 2, "frequency_cm-1": 18, "speed_km_per_s": 2.2, "lifetime_ps": 100, "percent_of_heat": 3.4}, {"branch": 3, "at": "q = (1/3, 0, 1/5)", "equivalent_wavevectors": 4, "frequency_cm-1": 47, "speed_km_per_s": 4.5, "lifetime_ps": 15, "percent_of_heat": 3.2}, {"branch": 3, "at": "q = (1/3, 0, 0)", "equivalent_wavevectors": 2, "frequency_cm-1": 43, "speed_km_per_s": 4.9, "lifetime_ps": 18, "percent_of_heat": 3.0}, {"branch": 4, "at": "q = (1/3, 1/9, 1/5)", "equivalent_wavevectors": 8, "frequency_cm-1": 52, "speed_km_per_s": 3.8, "lifetime_ps": 12, "percent_of_heat": 3.0}, {"branch": 1, "at": "q = (0, 1/9, 0)", "equivalent_wavevectors": 2, "frequency_cm-1": 14, "speed_km_per_s": 2.1, "lifetime_ps": 130, "percent_of_heat": 2.9}, {"branch": 1, "at": "q = (0, 0, 1/5)", "equivalent_wavevectors": 2, "frequency_cm-1": 12, "speed_km_per_s": 2.1, "lifetime_ps": 140, "percent_of_heat": 2.7}, {"branch": 1, "at": "q = (1/3, 0, 1/5)", "equivalent_wavevectors": 4, "frequency_cm-1": 23, "speed_km_per_s": 2.3, "lifetime_ps": 48, "percent_of_heat": 2.6}, {"branch": 2, "at": "q = (0, 1/9, 1/5)", "equivalent_wavevectors": 4, "frequency_cm-1": 19, "speed_km_per_s": 2.2, "lifetime_ps": 62, "percent_of_heat": 2.5}], "heat_capacity_weighted_anharmonic_linewidth_percent_of_frequency": 3.4, "cubic_forces_at_classical_thermal_displacements_percent_of_harmonic": 19, "four_phonon_percent_of_heat_carrying_phonons_scattering": 10, "tunnelling_percent_of_conductivity": 12}, "structure": {"cell": {"a": 13.258, "b": 5.807, "c": 11.431}, "sites": [["Ag", "4c", 0, 0.4052, 0.25], ["Ba", "8e", 0.3536, 0, 0], ["Ba", "8g", 0.1457, 0.9338, 0.25], ["Au", "4a", 0, 0, 0], ["O", "8e", 0.1538, 0, 0], ["O", "8f", 0, 0.27, 0.6089], ["O", "8g", 0.1598, 0.4022, 0.25]], "relaxed_in": "r²SCAN", "starting_structure": "a measured one from the Crystallography Open Database"}, "ground_state": {"method": "r²SCAN", "program": "dft", "energy_above_hull_meV_per_atom": 0, "magnetic_order": "none"}, "notes_on_the_results": {"notes": ["The conductivity would be 11% higher without four-phonon scattering, and unchanged in the relaxation-time approximation.", "Our own correction for the longest sound waves, which phono3py's mesh samples poorly, gives 15% of the conductivity.", "Tunnelling isn't calculated again for the mean values without four-phonon scattering, with one isotope of each element and in grains, but is held at 0.33 W/(m K).", "By the fitted force constants, the lowest optical mode at Γ is 50 cm⁻¹, moving the atoms mostly along b, with 49% of its kinetic energy on Ba (48% on Ba1) and 40% on Au; and the lowest mode of the waves that double the cell, at q = (0, 0, 1/2), is 31 cm⁻¹, moving the atoms mostly along a, with 57% of its kinetic energy on Ba (30% on Ba1 and 27% on Ba2), 22% on Au, 10% on Ag and 10% on O. Under 40 cm⁻¹ the fit can be off by tens of cm⁻¹, and can hide a weak instability.", "A separate calculation of its harmonic spectrum, by frozen waves, found no imaginary mode at its own wavevectors."]}, "run_times": {"this_property": ["Drawing of randomly displaced supercells: 2 s on 4 vCPUs (AMD EPYC).", "r²SCAN single point, 60 runs: from 13 s (72 atoms, 3 k-points) to 1.9 min (120 atoms, 4 k-points) on 16 vCPUs (AMD EPYC), summing to 30 min.", "r²SCAN single point, 2 runs (72 atoms, 2 k-points): 17 to 18 s each on 4 vCPUs (AMD EPYC).", "r²SCAN DFPT permittivity and Born charges with their ground state (24 atoms, 40 k-points, further k-points of its own for the field's response): 96 s on 16 vCPUs (Intel Xeon).", "phono3py and FourPhonon, phonon Boltzmann transport with three-phonon scattering and randomly sampled four-phonon processes, after a fit of force constants to given forces (24 atoms, 270 three-phonon q-points): 4.5 min on 16 vCPUs (AMD EPYC).", "Together these used 9.7 vCPU-hours."]}}